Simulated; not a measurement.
{"formula": "YNiAl", "space_group": "P-62m", "property": "relaxed structure and ground state", "method": {"name": "PBE", "program": "VASP 6.6.1", "in_general": "The crystal is relaxed with density functional theory in VASP, a plane-wave PAW code, using PBE, a GGA functional, with spin. DFT starts from a learned potential's guess (PET-MAD or PET-OMat) where that lies near the starting structure, and from the starting structure too where the guess goes far. A few collinear magnetic orders are tried wherever a moment survives, and the relaxation keeps the starting symmetry unless such an order lowers it. All this is at 0 K, for perfectly ordered crystals, without zero-point energy, spin–orbit coupling, a Hubbard U or long-range dispersion forces. VASP gives the energies, forces and stresses, and our own optimiser moves the atoms and the cell, with the stress corrected for the finite cutoff."}, "values": {"volume_Å3_per_atom": 18.28, "density_g_per_cm3": 5.29, "formation_energy_eV_per_atom": -0.611, "band_gap_eV": 0.0, "magnetic_order": "none"}, "structure": {"cell": {"a": 6.955, "c": 3.929}, "sites": [["Y", "3f", 0.4152, 0, 0], ["Ni", "1a", 0, 0, 0], ["Ni", "2d", "1/3", "2/3", 0.5], ["Al", "3g", 0.765, 0, 0.5]], "relaxed_in": "PBE", "starting_structure": "a calculated one from the Materials Project", "before_relaxation": {"space_group": "P-62m", "cell": {"a": 6.938, "c": 3.888}, "sites": [["Y", "3f", 0.417, 0, 0], ["Ni", "1a", 0, 0, 0], ["Ni", "2d", "1/3", "2/3", 0.5], ["Al", "3g", 0.7675, 0, 0.5]]}}, "notes_on_the_results": {"notes": ["Relaxed YNiAl: space group P-62m, 9 atoms in the primitive cell, 18.28 Å³ per atom, 5.29 g/cm³", "Neighbours: Y has 5 Ni (4 at 2.87 and 1 at 2.89 Å), 6 Al (2 at 3.13 and 4 at 3.19 Å) and 4 Y at 3.62 Å. Ni1 has 6 Al at 2.56 Å and 3 Y at 2.89 Å. Ni2 has 3 Al at 2.73 Å and 6 Y at 2.87 Å. Al has 4 Ni (2 at 2.56 and 2 at 2.73 Å), 2 Al at 2.83 Å and 6 Y (2 at 3.13 and 4 at 3.19 Å). The shortest Ni–Ni distance is 3.93 Å.", "Formation energy: −0.611 eV per atom, from hcp Y (space group P6_3/mmc), ferromagnetic fcc Ni (space group Fm-3m) and fcc Al (space group Fm-3m).", "Magnetism: no moments. No lower state came from starting with parallel or opposed spins.", "Band gap (PBE): none, so it is a metal. The density of states at the Fermi level, averaged over about 0.1 eV, is 0.84 per eV per atom."]}, "run_times": {"this_calculation": ["VASP, PBE single point, 8 runs (9 atoms): from 36 s (200 k-points, light settings) to 2.2 min (200 k-points, spin-polarised, light settings) on 16 vCPUs, summing to 11 min.", "VASP, PBE single point, 2 runs (18 atoms, 100 k-points, spin-polarised, light settings): 3.9 to 5.0 min each on 32 vCPUs (AMD EPYC).", "The learned potential PET-OMat, finite-difference Hessian to precondition DFT's relaxation, 2 runs (9 atoms): 11 to 12 s each on 4 vCPUs (AMD EPYC).", "VASP, PBE relaxation, 2 runs (9 atoms): 5.7 min (360 k-points, 5 steps) and 10 min (200 k-points, 12 steps) on 16 vCPUs.", "VASP, PBE single point with band energies (9 atoms, 360 k-points, bands at 88 k-points): 2.3 min on 16 vCPUs (Intel Xeon).", "Together these used 13 vCPU-hours."]}}